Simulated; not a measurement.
{"formula": "Sn2TaNbSe4", "space_group": "P-6m2", "property": "plasma frequency and Fermi velocity", "method": {"name": "r²SCAN", "program": "The DFT code and BoltzTraP2 26.3.1", "known_error": "In our tests on 28 metals, its plasma frequencies missed the measured ones by 13% in the median and were mostly too high, most of all in the magnets Fe and FeSn, at 1.7 and 2.6 times the measured."}, "notes": ["BoltzTraP2 interpolated the bands from 4056 irreducible k-points. The sums over the Fermi surface are at 300 K, without spin–orbit coupling. The plasma frequency is Drude's, unscreened. All electrons are taken to have one mean free path λ, which isn't calculated. Correlations that make electrons heavier are left out."], "structure": {"cell": {"a": 3.448, "c": 18.4}, "sites": [["Sn", "2g", 0, 0, 0.2515], ["Ta", "1c", "1/3", "2/3", 0], ["Nb", "1f", "2/3", "1/3", 0.5], ["Se", "2g", 0, 0, 0.0899], ["Se", "2g", 0, 0, 0.4098]], "relaxed_in": "r²SCAN", "starting_structure": "a calculated one from the Open Quantum Materials Database"}, "values": {"plasma_frequency_eV": 3.86, "rms_fermi_velocity_1e5_m_per_s": 6.61, "resistivity_times_mean_free_path_1e-16_ohm_m2": 26.5, "lowest_plasma_frequency_eV": 1.38, "highest_plasma_frequency_eV": 4.62, "resistivity_times_mean_free_path_along_best_axis_1e-16_ohm_m2": 19.4, "resistivity_times_mean_free_path_along_worst_axis_1e-16_ohm_m2": 102}, "ground_state": {"method": "r²SCAN", "program": "dft", "energy_above_hull_meV_per_atom": 26, "magnetic_order": "none"}, "notes_on_the_results": {"notes": ["The plasma frequency is 4.62 eV in the ab plane and 1.38 along c, with a root mean square of 3.86. On their own k-mesh, these sums have 0.31 states per eV and atom at the Fermi level.", "The resistivity times λ is 19.4 × 10⁻¹⁶ Ω m² in the ab plane and 102 along c, with a harmonic mean of 26.5."]}, "run_times": {"this_property": ["r²SCAN single point with band energies (8 atoms, 432 k-points, bands at 48 k-points): 25 s on 4 vCPUs (AMD EPYC).", "r²SCAN single point with band energies, 11 runs (8 atoms, 432 k-points): from 11 s (bands at 120 k-points) to 65 s (bands at 2,028 k-points) on 16 vCPUs (AMD EPYC), summing to 5.8 min.", "BoltzTraP2, band interpolation and Boltzmann transport, 5 runs (8 atoms, 6 bands): from 14 s (120 irreducible k-points) to 35 s (1,566 irreducible k-points) on 4 vCPUs (AMD EPYC), summing to 1.8 min.", "BoltzTraP2, band interpolation and Boltzmann transport (8 atoms, 6 bands, 4,056 irreducible k-points): 1.9 min on 32 vCPUs (AMD EPYC).", "Together these used 2.7 vCPU-hours."]}}